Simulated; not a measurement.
{"formula": "SrZr4Te8", "space_group": "C2/m", "property": "Bader charges", "method": {"name": "r²SCAN+rVV10, with Bader's analysis of the density", "program": "our DFT code", "known_error": "In our tests on over 100 crystals, our DFT code's and VASP's mean charges of an element differed by 0.01 e in the median, and by about 0.3 e at most, in perchlorates, where our DFT code's match a calculation with all the electrons."}, "notes": ["Sites are numbered by element in the order of the structure's list, and are given only where an element's atoms differ by 0.05 e or more.", "A Bader charge is not an oxidation state: in a salt it's usually smaller, and in an alloy it also counts how the atoms share the space.", "Our own script averages the atoms' charges, and gives any maximum of the density on a bond between two like atoms of a non-metal or metalloid to those atoms.", "Electrons between the atoms, as in an electride, count as an atom's unless the density has a maximum there.", "The values leave out spin–orbit coupling."], "structure": {"cell": {"a": 13.918, "b": 8.037, "c": 10.502, "beta": 130.87}, "sites": [["Sr", "2a", 0, 0, 0], ["Zr", "4h", 0, 0.2612, 0.5], ["Zr", "4i", 0.2539, 0, 0.5003], ["Te", "4i", 0.0261, 0, 0.7156], ["Te", "4i", 0.4706, 0, 0.2703], ["Te", "8j", 0.2246, 0.2555, 0.2766]], "relaxed_in": "r²SCAN+rVV10", "starting_structure": "a calculated one from the Alexandria database"}, "values": {"mean_charges_e": {"Sr": 1.48, "Zr": 1.72, "Te": -1.04}, "charges_of_unlike_sites_e": {"Te1": -1.07, "Te2": -0.96, "Te3": -1.07}, "mean_basin_volumes_Å3": {"Sr": 20.8, "Zr": 15.4, "Te": 44.7}}, "ground_state": {"method": "r²SCAN+rVV10", "program": "our DFT code", "energy_above_hull_meV_per_atom": 44, "magnetic_order": "none"}, "run_times": {"this_property": ["Our DFT code, r²SCAN+rVV10 single point with Bader charges (13 atoms, 192 k-points): 31 s on 16 vCPUs (AMD EPYC)."]}}